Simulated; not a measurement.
{"formula": "KLa2S3", "space_group": "P6_3/mmc", "property": "relaxed structure and formation energy", "method": {"name": "r²SCAN+rVV10", "program": "dft"}, "notes": ["A learned potential took the relaxation's first steps, and DFT finished it. No distortion of lower symmetry was looked for, except any that an order of spins or orbitals brings, so the crystal may be unstable against one.", "The hull is built from a list of measured and predicted phases of these elements, in the same method. Most of those were relaxed by a learned potential and then loosely by DFT, which in a few left the potential's cell as it was.", "The states at the Fermi level are averaged over about 0.1 eV.", "A label such as S1 counts that element's sites, in the structure's order.", "The formation energy is relative to bcc K, double hcp La and orthorhombic S₈.", "Our list of phases has no other structure of this formula, so none was compared."], "values": {"formation_energy_eV_per_atom": -2.265, "energy_above_hull_meV_per_atom": 27, "cohesive_energy_eV_per_atom": 5.37, "band_gap_eV": 0.0, "states_at_fermi_level_per_eV_per_atom": 0.29, "unenhanced_sommerfeld_coefficient_mJ_per_K2_per_mol_of_atoms": 0.68, "density_g_per_cm3": 4.17, "volume_Å3_per_atom": 27.42, "magnetic_order": "none", "dimensions_of_bonding": 3, "is_polar": false, "nearest_neighbours_Å": {"La–S": 2.88, "K–S": 3.21}, "neighbours": {"K": "6 S at 3.21 Å [KS₆ trigonal prism]", "La": "6 S (3 at 2.88 and 3 at 2.97 Å) [LaS₆ octahedron]", "S1": "6 La at 2.97 Å", "S2": "3 La at 2.88 Å and 3 K at 3.21 Å"}, "lowest_mixture_of_other_formulas": [{"formula": "KLaS2", "space_group": "R-3m", "share_of_atoms": 0.667, "formation_energy_eV_per_atom": -2.205, "structure_is_from": "the Materials Project"}, {"formula": "LaS", "space_group": "Fm-3m", "share_of_atoms": 0.333, "formation_energy_eV_per_atom": -2.466, "structure_is_from": "the Materials Project"}], "energy_above_that_mixture_meV_per_atom": 27}, "structure": {"cell": {"a": 4.192, "c": 21.627}, "sites": [["K", "2b", 0, 0, 0.25], ["La", "4f", "1/3", "2/3", 0.0799], ["S", "2a", 0, 0, 0], ["S", "4f", "1/3", "2/3", 0.6522]], "relaxed_in": "r²SCAN+rVV10", "before_relaxation": {"source": "a calculated one from the Alexandria database", "space_group": "P6_3/mmc", "cell": {"a": 4.212, "c": 21.836}, "sites": [["K", "2b", 0, 0, 0.25], ["La", "4f", "1/3", "2/3", 0.079], ["S", "2a", 0, 0, 0], ["S", "4f", "1/3", "2/3", 0.6504]]}}, "notes_on_the_results": {"notes": ["Through its 6 S, La shares edges with 9 La, and corners with 3 La (La–S–La 180°). That count leaves out K.", "The relaxed crystal is itself among the listed phases, one from Alexandria.", "No lower state came from starting with parallel spins.", "Its electrons could fill whole bands, but these overlap the next by at least 1.53 eV."], "on_the_method": {"known_error": "On compounds with a large volume per atom in our tests, it missed measured formation enthalpies by 0.06 eV per atom and volumes by 1.7% on average. Its competing phases and elements may have used any of our builds. Put on one zero, their energies agreed within 0.13 meV per atom in nine of ten, but about one magnetic run in fifty ended in another state."}}, "run_times": {"relaxation_and_ground_state": ["The learned potential PET-MAD, first guess at the structure, which DFT may not use (12 atoms): 14 s on 4 vCPUs (AMD EPYC).", "r²SCAN+rVV10 single point, 2 runs (12 atoms): 9 s (162 k-points, light settings) and 18 s (72 k-points, spin-polarised) on 4 vCPUs (Intel Xeon).", "r²SCAN+rVV10 single point, 3 runs (12 atoms): from 8 s (432 k-points) to 26 s (162 k-points, spin-polarised, light settings) on 16 vCPUs (Intel Xeon), summing to 47 s.", "r²SCAN+rVV10 relaxation (12 atoms, 162 k-points, 5 steps): 12 s on 16 vCPUs (Intel Xeon).", "r²SCAN+rVV10 single point with band energies (12 atoms, 200 k-points, bands at 78 k-points): 14 s on 16 vCPUs (Intel Xeon).", "Together these used 22 vCPU-minutes."]}}